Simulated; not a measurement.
{"formula": "Ti8WSn2", "space_group": "Immm", "property": "magnetic ground state among collinear orders", "method": {"name": "r²SCAN", "program": "dft", "known_error": "On metals with no moment on V to Ni or in an f shell in our tests, it told rightly whether a magnet has a net moment or is an antiferromagnet in 4 of 7, gave moments to 7 of 18 that have no magnetic order, and made weak magnets' moments several times too large. Its competing phases and elements may have used any of our builds. Put on one zero, their energies agreed within 0.13 meV per atom in nine of ten, but about one magnetic run in fifty ended in another state."}, "notes": ["The moments are spins alone, and a site's is that within a sphere whose radius is about 0.4 of its atom's shortest bond.", "A label such as Ti1 counts that element's sites, in the structure's order.", "The values with spin–orbit coupling rest on a further run, with no atom moved and the spins started along c. All the others leave it out.", "r²SCAN can give a metal moments that are too large, or that the real one lacks, and can choose the wrong order."], "caution": "Some of these results are doubtful; see the notes after them.", "values": {"magnetic_order": "antiferromagnetic", "kind_of_order_is_decided_in_this_method": true, "net_moment_μB_per_formula_unit": 0.0, "site_moments_μB": {"Ti1": [0.05, -0.05], "Ti2": [0.92, -0.92], "Ti3": [0.09, -0.09], "W": [0.07, -0.07]}, "with_spin_orbit": {"sizes_of_spin_moments_μB": {"Ti": {"from": 0.06, "to": 0.93}}}, "without_it_on_the_same_k_points": {"sizes_of_spin_moments_μB": {"Ti": {"from": 0.06, "to": 0.93}}}, "list_of_orders": [{"order": "the ground state's order (spins opposed in none of the Ti2–Ti2 pairs at 4.47 Å, all at 4.52 Å and none at 4.71 Å)", "energy_meV_per_magnetic_atom": -44}, {"order": "spins opposed in all of the Ti2–Ti2 pairs at 4.47 Å, all at 4.52 Å and none at 4.71 Å", "energy_meV_per_magnetic_atom": -33}, {"order": "spins opposed in all of the Ti2–Ti2 pairs at 4.47 Å, half at 4.52 Å and none at 4.71 Å", "energy_meV_per_magnetic_atom": -20}, {"order": "spins opposed in none of the Ti2–Ti2 pairs at 4.47 Å, half at 4.52 Å and none at 4.71 Å", "energy_meV_per_magnetic_atom": -13.9}, {"order": "parallel spins (0.6 μB on Ti)", "energy_meV_per_magnetic_atom": 0}]}, "structure": {"cell": {"a": 4.716, "b": 6.309, "c": 13.418}, "sites": [["Ti", "4g", 0, 0.2565, 0], ["Ti", "4i", 0, 0, 0.1671], ["Ti", "8l", 0, 0.2328, 0.3645], ["W", "2b", 0, 0.5, 0.5], ["Sn", "4j", 0.5, 0, 0.3125]], "relaxed_in": "r²SCAN", "starting_structure": "a calculated one from the Alexandria database"}, "ground_state": {"method": "r²SCAN", "program": "dft", "energy_above_hull_meV_per_atom": 86}, "notes_on_the_results": {"notes": ["By their coarse meshes of k-points, the list's energies can be several meV off.", "Spins are parallel out to 4.48 Å, and opposed in all of the Ti2–Ti2 pairs at 4.52 Å and in none at 4.72 Å. The spins form alternating (010) layers, 3.2 Å apart.", "This is the lowest state found from 11 collinear starts. The list's distances and energies, per magnetic atom, are from rougher runs with fewer k-points, on the structure relaxed from parallel spins. With the two compared states relaxed and with the full k-points, this state lies 45 meV per magnetic atom below parallel spins. The list leaves out further states, from +3.6 up. The atoms that count as magnetic here are 1/4 of the Ti."]}}